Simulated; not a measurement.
{"material": "amorphous SiO₂/largely crystalline HfO₂ with an oxide layer of 75% Sr and 25% Ba", "family": "dipole layers between amorphous silica and largely crystalline hafnia", "design": {"dopant": "Ba", "codopant": "Sr", "share": 75}, "added_cations_1e14_per_cm2": {"Ba": 1.81, "Sr": 5.44}, "method": "Learned potentials made this structure. NEP89 quenched the two films, and PET-MAD relaxed them, and then, with every mass set to 25 u, melted the middle of the stack at 5000 K, held it at 3200 K for 4.5 ps, cooled it to 1400 K in 9 ps and then to 100 K, and relaxed it. r²SCAN at 500 eV (PAW, Γ point, dipole correction) then relaxed it for up to 12 steps, towards 0.12 eV/Å. Atoms tagged 0 stayed where the potentials put them, and those tagged 2 moved as one body. The undoped stacks' and crystalline oxides' values were calculated beforehand in the DFT code, with the same PAW files. A threshold shift is the vacuum step of a blank, which is the same stack with a layer of HfO₂, less this stack's.", "check_against_measurements": "This method missed its check: for six elements, differences between mean shifts were 0.32 V off, where 0.25 was allowed and predicting no change gives 0.44. That supports a large change's direction, and not its size. The other quantities are unchecked. No measured shift was compared for Ba. Measured with Sr alone, in other stacks: the most negative of five caps of unknown dose (Kirsch et al., Applied Physics Letters, 2008), whose shifts were 0.25 to 0.6 V in size (Sivasubramani et al., VLSI Symposium 2007).", "limits": "There is no silicon channel, gate metal or fixed charge, and the layer was put at the interface by hand. The potentials have no explicit long-range electrostatics. PET-MAD's energies favour large dipoles more than r²SCAN's do, so it probably exaggerates differences between layers. The slab's free faces can set its gap. The melt's height is fixed by an assumed volume for each oxide, which the added thickness mostly repeats.", "note": "This is one small glass. Its step scatters from glass to glass by 0.6 to 1.2 V, depending on the layer, so only the mean of many is a prediction. A state's shares are as the DFT code divides it among the atoms, and another division would give other shares.", "zero_of_the_shifts": "The blank only adds HfO₂ to HfO₂, which should shift nothing, yet its vacuum step lies 0.26 ± 0.05 V from that of the stack with no layer, for an unknown cause. So the zero of these shifts is unsure by about that much, and those from the blank were mostly more negative than the measured ones.", "threshold_shift_of_all_cells_V": {"mean": -1.08, "standard_error": 0.088, "cells": 127, "mean_from_the_stack_with_no_layer": -0.823}, "r2SCAN": {"vacuum_step_hafnia_less_silica_eV": 0.558, "slab_gap_eV": 3.662, "highest_filled_state_shares": {"O": 0.96, "Si": 0.0, "Hf": 0.04, "Sr": 0.0, "Ba": 0.0}, "lowest_empty_state_shares": {"O": 0.69, "Si": 0.23, "Hf": 0.01, "Sr": 0.04, "Ba": 0.04}, "threshold_shift_V": -2.143, "largest_force_left_eV_per_angstrom": 0.114, "dopants": {"Ba": {"effective_coordination_number": 4.87, "oxygen_bond_angstrom": 2.726, "share_of_its_oxygens_on_Si": 0.67, "share_of_its_oxygens_on_Hf": 0.42}, "Sr": {"effective_coordination_number": 5.22, "oxygen_bond_angstrom": 2.504, "share_of_its_oxygens_on_Si": 0.56, "share_of_its_oxygens_on_Hf": 0.52}}, "Si_O_Si_bridges": 44, "oxygens_on_one_Si": 9, "O_O_bonds": 0}, "structure_from_the_learned_potentials": {"cell_angstrom": [10.5, 10.5, 29.0], "elements": "O O Si O O O O Si O O O Si O O O Si O Si Si O O O O O O O Si O Si Si O O O Si O O Si O Si O Si O O O O Si O O Si O Si O O O O Si O O Si O O Si Si O O Si Si O Si Si O O O Hf O Hf O Hf Hf Hf Hf Hf O O O O O Hf O O O O O O O Hf O Hf O Hf O Hf O O Hf O Hf O Hf O O O Hf O O O O Hf O O O O O Hf O Hf Hf O O O Hf O Hf O O O O Hf O Hf O O O O Sr O Sr O O Sr Sr Ba O Ba Sr Sr O O O O", "tags": "0111011001111001111101001101100101010000011001100000110001111011000011011112221212222212111212112221222111221211112221221212112112111111222221211111111111111111", "positions_angstrom": [[8.967, 6.445, 8.204], [0.734, 0.256, 13.159], [1.627, 3.129, 11.835], [5.059, 6.73, 9.771], [9.405, 0.626, 8.09], [8.796, 6.132, 12.645], [9.287, 5.156, 10.389], [9.169, 3.607, 6.335], [5.308, 5.463, 5.376], [4.083, 5.094, 14.313], [9.737, 8.753, 12.39], [7.864, 5.906, 11.273], [5.077, 8.625, 11.516], [7.286, 8.563, 7.968], [1.901, 3.538, 7.617], [2.287, 0.701, 13.173], [7.309, 0.34, 9.726], [2.041, 4.331, 8.99], [8.924, 0.018, 9.518], [3.097, 9.621, 9.938], [4.008, 9.13, 7.456], [3.601, 4.733, 9.159], [6.119, 5.39, 7.809], [0.86, 5.498, 8.877], [5.097, 0.502, 11.365], [8.631, 0.469, 13.357], [3.455, 10.267, 8.452], [6.259, 2.579, 12.932], [4.008, 9.807, 11.314], [6.698, 5.622, 6.257], [3.082, 10.198, 5.295], [9.676, 0.514, 10.886], [2.336, 0.606, 7.628], [9.822, 10.338, 12.479], [7.866, 4.524, 5.91], [2.595, 1.835, 12.014], [9.377, 0.523, 6.463], [7.292, 7.122, 5.901], [1.704, 3.716, 6.014], [3.676, 7.601, 5.161], [1.979, 0.696, 6.033], [3.051, 9.845, 12.601], [6.402, 6.565, 12.153], [3.804, 6.419, 7.341], [4.608, 0.813, 8.975], [3.727, 5.088, 12.787], [6.057, 2.585, 10.228], [8.884, 2.026, 6.011], [8.414, 7.812, 8.878], [9.402, 3.874, 7.92], [4.685, 5.792, 8.532], [0.396, 0.261, 5.886], [1.58, 3.435, 10.238], [2.216, 4.506, 12.574], [2.661, 4.949, 5.451], [9.754, 5.168, 8.825], [0.123, 4.007, 5.653], [0.293, 2.92, 12.613], [5.926, 3.419, 11.648], [3.686, 6.581, 12.082], [7.788, 7.225, 10.274], [7.172, 8.71, 6.334], [9.085, 5.297, 14.063], [7.139, 4.451, 11.24], [8.358, 9.813, 5.965], [4.127, 9.036, 5.84], [3.829, 6.07, 5.758], [2.122, 2.226, 5.457], [5.091, 7.043, 11.351], [5.828, 1.021, 10.015], [5.762, 9.239, 5.668], [9.42, 8.964, 9.358], [7.039, 1.658, 19.489], [7.448, 3.261, 18.399], [5.612, 9.772, 17.983], [3.785, 9.456, 22.304], [0.283, 5.575, 23.784], [2.032, 1.62, 23.408], [7.179, 8.454, 17.677], [7.28, 4.212, 22.314], [5.533, 5.926, 19.575], [2.033, 6.872, 23.412], [9.023, 5.622, 21.833], [7.285, 8.02, 23.839], [9.021, 0.371, 21.821], [0.283, 8.018, 23.835], [3.732, 9.712, 20.19], [0.282, 4.209, 22.31], [9.157, 2.06, 18.136], [8.989, 7.205, 17.832], [9.011, 9.768, 18.072], [5.536, 8.342, 22.024], [5.582, 4.31, 18.333], [2.032, 5.621, 21.829], [0.322, 6.98, 19.734], [0.127, 8.52, 18.389], [7.28, 2.767, 23.837], [7.282, 9.458, 22.304], [9.029, 3.096, 22.021], [8.889, 6.013, 19.763], [9.032, 8.342, 22.02], [0.282, 9.457, 22.306], [7.277, 0.325, 23.779], [0.317, 4.432, 20.188], [10.054, 5.831, 16.574], [0.171, 9.651, 20.162], [9.028, 1.621, 23.407], [5.531, 3.095, 22.023], [2.05, 0.519, 19.606], [5.534, 5.624, 21.831], [7.099, 2.894, 16.486], [7.105, 8.941, 15.827], [0.335, 3.192, 18.549], [9.05, 4.712, 18.195], [3.784, 0.322, 23.777], [2.034, 3.092, 22.018], [0.283, 2.765, 23.83], [8.981, 0.548, 19.662], [5.53, 0.372, 21.819], [3.783, 8.017, 23.835], [7.38, 4.517, 20.168], [2.033, 8.342, 22.02], [7.21, 7.07, 19.762], [5.534, 6.871, 23.417], [4.013, 1.609, 19.442], [3.671, 3.27, 18.367], [5.531, 1.618, 23.407], [7.321, 9.748, 20.206], [3.701, 6.89, 19.437], [0.275, 0.324, 23.777], [5.512, 0.228, 19.727], [4.143, 3.097, 16.478], [2.06, 5.805, 19.784], [0.135, 3.828, 16.499], [0.128, 5.682, 14.477], [1.766, 9.697, 18.114], [7.28, 5.575, 23.795], [9.032, 6.872, 23.416], [3.78, 2.764, 23.837], [3.783, 4.208, 22.311], [2.03, 0.369, 21.824], [3.73, 4.444, 20.201], [3.783, 5.574, 23.786], [2.066, 4.618, 18.173], [2.171, 3.594, 15.202], [0.982, 7.154, 17.027], [5.928, 4.991, 15.9], [2.821, 1.212, 14.566], [8.611, 3.801, 13.996], [8.654, 2.615, 11.91], [9.139, 2.015, 15.522], [0.808, 6.906, 11.962], [5.783, 6.921, 17.62], [5.426, 1.314, 15.153], [7.672, 8.362, 13.666], [3.663, 8.325, 17.576], [4.562, 4.242, 11.702], [0.296, 1.632, 19.951], [1.953, 2.047, 18.117], [8.327, 6.08, 15.307]]}, "structure_after_r2SCAN": {"cell_angstrom": [10.5, 10.5, 29.0], "elements": "O O Si O O O O Si O O O Si O O O Si O Si Si O O O O O O O Si O Si Si O O O Si O O Si O Si O Si O O O O Si O O Si O Si O O O O Si O O Si O O Si Si O O Si Si O Si Si O O O Hf O Hf O Hf Hf Hf Hf Hf O O O O O Hf O O O O O O O Hf O Hf O Hf O Hf O O Hf O Hf O Hf O O O Hf O O O O Hf O O O O O Hf O Hf Hf O O O Hf O Hf O O O O Hf O Hf O O O O Sr O Sr O O Sr Sr Ba O Ba Sr Sr O O O O", "tags": "0111011001111001111101001101100101010000011001100000110001111011000011011112221212222212111212112221222111221211112221221212112112111111222221211111111111111111", "positions_angstrom": [[8.967, 6.445, 8.204], [0.813, -0.042, 12.838], [1.632, 3.1, 11.764], [5.077, 6.778, 9.715], [9.405, 0.626, 8.09], [8.83, 6.266, 12.531], [9.219, 5.097, 10.349], [9.169, 3.607, 6.335], [5.308, 5.463, 5.376], [3.817, 5.286, 14.203], [9.375, 8.9, 12.359], [7.867, 5.93, 11.231], [5.122, 8.66, 11.478], [7.286, 8.563, 7.968], [1.901, 3.538, 7.617], [2.234, 0.71, 13.09], [7.278, 0.35, 9.663], [2.021, 4.33, 8.996], [8.89, 0.031, 9.504], [3.108, 9.65, 9.961], [4.008, 9.13, 7.456], [3.582, 4.752, 9.172], [6.119, 5.39, 7.809], [0.86, 5.498, 8.877], [5.145, 0.54, 11.363], [8.774, 0.769, 13.397], [3.455, 10.267, 8.452], [6.277, 2.61, 12.939], [4.057, 9.852, 11.321], [6.698, 5.622, 6.257], [3.082, 10.198, 5.295], [9.609, 0.6, 10.845], [2.336, 0.606, 7.628], [9.733, 10.448, 12.437], [7.866, 4.524, 5.91], [2.635, 1.818, 11.925], [9.377, 0.523, 6.463], [7.292, 7.122, 5.901], [1.704, 3.716, 6.014], [3.676, 7.601, 5.161], [1.979, 0.696, 6.033], [3.185, 9.895, 12.67], [6.368, 6.58, 12.138], [3.804, 6.419, 7.341], [4.608, 0.813, 8.975], [3.608, 5.155, 12.657], [6.046, 2.622, 10.22], [8.884, 2.026, 6.011], [8.414, 7.812, 8.878], [9.402, 3.874, 7.92], [4.685, 5.792, 8.532], [0.396, 0.261, 5.886], [1.516, 3.342, 10.161], [2.113, 4.571, 12.37], [2.661, 4.949, 5.451], [9.754, 5.168, 8.825], [0.123, 4.007, 5.653], [0.395, 2.774, 12.666], [5.916, 3.441, 11.661], [3.646, 6.63, 11.921], [7.743, 7.229, 10.234], [7.172, 8.71, 6.334], [9.039, 5.502, 13.977], [7.088, 4.503, 11.239], [8.358, 9.813, 5.965], [4.127, 9.036, 5.84], [3.829, 6.07, 5.758], [2.122, 2.226, 5.457], [5.098, 7.08, 11.296], [5.832, 1.06, 9.999], [5.762, 9.239, 5.668], [9.404, 8.978, 9.358], [6.741, 2.028, 19.39], [7.149, 3.618, 18.296], [5.329, 10.204, 17.78], [3.472, 9.815, 22.142], [-0.029, 5.934, 23.622], [1.719, 1.979, 23.245], [6.883, 8.812, 17.605], [6.968, 4.571, 22.152], [5.219, 6.285, 19.435], [1.721, 7.231, 23.25], [8.71, 5.982, 21.67], [6.972, 8.379, 23.677], [8.708, 0.731, 21.659], [-0.03, 8.377, 23.673], [3.43, 10.082, 20.001], [-0.03, 4.568, 22.147], [8.844, 2.414, 18.04], [8.703, 7.556, 17.668], [8.714, 10.141, 17.904], [5.223, 8.701, 21.861], [5.28, 4.665, 18.194], [1.719, 5.98, 21.667], [0.024, 7.344, 19.558], [-0.172, 8.903, 18.225], [6.968, 3.126, 23.674], [6.97, 9.817, 22.142], [8.717, 3.455, 21.858], [8.594, 6.378, 19.624], [8.719, 8.701, 21.858], [-0.031, 9.816, 22.144], [6.965, 0.684, 23.616], [0.001, 4.807, 20.038], [9.84, 6.152, 16.508], [-0.13, 10.007, 19.994], [8.716, 1.98, 23.244], [5.218, 3.454, 21.861], [1.757, 0.886, 19.454], [5.222, 5.983, 21.668], [6.79, 3.203, 16.388], [6.835, 9.221, 15.723], [0.034, 3.539, 18.434], [8.762, 5.065, 18.055], [3.472, 0.681, 23.615], [1.722, 3.452, 21.855], [-0.03, 3.124, 23.668], [8.681, 0.9, 19.521], [5.217, 0.732, 21.657], [3.471, 8.376, 23.672], [7.076, 4.886, 20.013], [1.72, 8.702, 21.858], [6.914, 7.428, 19.605], [5.222, 7.23, 23.255], [3.74, 1.987, 19.256], [3.354, 3.65, 18.216], [5.218, 1.977, 23.245], [7.01, 10.081, 20.002], [3.392, 7.259, 19.306], [-0.038, 0.684, 23.615], [5.212, 0.607, 19.574], [3.836, 3.419, 16.338], [1.752, 6.177, 19.639], [-0.154, 4.116, 16.383], [0.054, 5.962, 14.436], [1.445, 10.103, 17.94], [6.967, 5.934, 23.632], [8.719, 7.232, 23.254], [3.467, 3.124, 23.674], [3.47, 4.568, 22.149], [1.717, 0.729, 21.662], [3.42, 4.812, 20.032], [3.47, 5.934, 23.624], [1.73, 4.996, 18.017], [1.835, 3.724, 15.039], [0.719, 7.559, 16.865], [5.622, 5.285, 15.807], [2.562, 1.278, 14.521], [8.662, 3.988, 13.894], [8.721, 2.77, 11.875], [8.84, 2.238, 15.508], [0.91, 7.462, 12.458], [5.469, 7.29, 17.503], [5.157, 1.464, 15.283], [7.41, 8.441, 13.631], [3.364, 8.729, 17.48], [4.527, 4.231, 11.721], [0.001, 1.99, 19.819], [1.657, 2.413, 17.983], [8.188, 6.31, 15.141]]}, "run_times": ["melt and quench of 2 cells with the learned potential PET-MAD, 64 runs (160 atoms): 2,636 to 7,212 s each on 4 vCPUs (AMD EPYC, Intel Xeon).", "r²SCAN relaxation, 127 runs (160 atoms): 93 to 1,221 s each on 16 vCPUs (AMD EPYC, Intel Xeon).", "HSE06 single point, 4 runs (160 atoms): 686 to 1,504 s each on 16 vCPUs (AMD EPYC, Intel Xeon)."]}